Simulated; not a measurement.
{"subject": "A step of wet etching: the Ge–Ge bond of GeH₂(OH)–GeH₃, attacked in water by peracetic acid with HF, as an oxidant, with 3 further water molecules", "context": "The cluster is a free molecule that stands for one site of germanium, with no lattice to hold it. The etchant is met in mixtures of HF, H₂O₂ and acetic acid. Clusters and etchants are crossed systematically, so this needn't be a workable etch, and one step's rate isn't a film's etch rate.", "cluster_smiles": "[OH][GeH2:1][GeH3:2]", "etchant_smiles": "[OH:3][O:4]C(C)=O.F", "numbered_atoms": "1 is the centre, 2 leaves it, and 3 or an atom like it attacks, and parts from 4. Protons on N, O, S and halogens are free to move, so the names are of the starting forms.", "total_charge": 0, "method": {"search": "A learned potential (OrbMol-v2), with a correction for the solvent that we fitted to DFT, searched at random for the complexes, intermediates and saddles, with protons passing directly or by way of the other molecules. It kept only paths on which the named etchant breaks the named bond, though a water may bind the centre too, and which leave the cluster's other bonds whole. So an attack by another of the molecules, on another bond or on a capping group may be faster. Most of that search ran on a quicker network that we taught to copy the potential, which then refined the lowest. All structures are closed shells, so no path by way of radicals, or of the solid's own electrons and holes, was searched.", "structures_and_vibrations": "B3LYP-D4 in PySCF, in a C-PCM continuum of water with SMD's radii (but at least 2 Å for metals), then converged the lowest candidates, followed each saddle downhill to both its ends by relaxations in short steps, and gave the vibrations, by differences of its forces. Its basis is def2-SVP on H to F, and def2-TZVP on heavier atoms without the main groups' f functions, with diffuse functions on N, chalcogens and halogens. Every structure, vibration and energy here is from DFT or beyond. ", "energies": "Final energies are single points by PySCF, in the def2-TZVPD basis with density fitting, in SMD's continuum of water at 25 °C, with SMD18's radii for Br and I and at least 2 Å for each metal. Elements past Kr have def2's scalar-relativistic core potentials, and there is no other relativity, no spin–orbit coupling and no counterpoise correction. The second continuum is C-PCM, with 1.2 times the van der Waals radii (1.32 Å for H, and at least 2.4 Å for metals) and no surface tensions. The values in a vacuum are on the same structures. There most ions with two or more negative charges don't bind their last electrons, which only the basis holds in. CCSD(T) is a composite estimate of its basis limit in a vacuum, with ωB97M-V's solvation energy added: Hartree–Fock in quadruple zeta, MP2's correlation extrapolated from triple and quadruple zeta (both by PySCF), and Psi4's DLPNO-CCSD(T) less its local MP2 in triple zeta, with its normal cut-offs, but for a tight one on pairs and looser ones on triples. The bases are jun-cc-pV(n+d)Z for H, B to F and Al to Cl, cc-pwCVnZ for the d block, and aug-cc-pwCVnZ less its highest diffuse shell for the heavier p block, with core potentials from Cu on. The d block's outer cores and the heavier p block's d shells are correlated, and other cores are frozen. On 14 small reactions of ours, the local approximation was 0.014 eV (0.6% of their mean size) from canonical CCSD(T) on average, and at most 0.04 eV (3%), and bound every complex a little too weakly.", "charges_and_bond_orders": "Charges, Wiberg's bond orders (both in intrinsic atomic orbitals) and frontier levels are ωB97M-V's in SMD. Atoms are numbered by their lines in that point's own structure, and angles are in degrees.", "free_energies": "A free energy adds to each method's energy the zero-point and thermal terms of a rigid rotor and harmonic oscillator, with Grimme's free-rotor entropy for soft modes, at 1 mol/L. Each state is the lowest arrangement that was found for it, with no symmetry number or entropy of conformers, so values are for one bond. Changes of conformer and of hydrogen bonds, the moves of protons away from an intermediate's centre or within the reactants' and products' complexes, and a metal's uptake of water are all taken to be fast.", "barriers_and_rates": "The barrier is the largest rise in free energy along the path, from the separate reactants, their complex, or any intermediate that is reached before that rise's top. B3LYP-D4, with estimated thermal terms, judges which minima off the path are so reached. But where such a minimum seemed deep enough to raise the barrier, and its way in lay within about 30 kJ/mol of that top, ωB97M-V at 25 °C settles it for all methods. Every method's barrier is along the path that is lowest by ωB97M-V, which needn't be its own lowest. Rates are Eyring's, with no tunnelling or recrossing. The continuum is that of pure water at 25 °C at every temperature, which is a rough stand-in for a hot or concentrated bath, and its own entropy is counted in the energy. Bringing molecules together costs a gas's entropy here, so a barrier from the separate reactants probably grows too fast with temperature, by roughly 15 kJ/mol in 100 K, and these rates give no reliable activation energy."}, "known_errors": "These calculations missed their check against measurements, in every method. On 31 measured rates of molecules in water, ωB97M-V's barriers are 13 kJ/mol (17%) off on average, which is over a hundredfold in rate. It orders 49 of 53 clearly different pairs of molecules' rates rightly, but its differences are about as far off as the measured ones are large. Against 19 etch rates of Si, Ge and their compounds, each taken as one site's barrier, it's 27 kJ/mol (30%) off, and orders only 16 of 21 clear pairs rightly, so it doesn't predict selectivities. Its 22 activation energies are 30 kJ/mol (51%) too low on average. No molecule tested an oxidation, fluoride's attack on Si, or any bond of Si or Ge but Si–O, and nothing tested HfO₂, ZrO₂, a low-k film or any III–V compound but AlN. For bonds of Ge, ωB97M-V rightly makes SiGe slower than Si in TMAH, but with a barrier 40 kJ/mol (46%) too high. That of Ge in H₂O₂ is 57 (83%) too high, which wrongly makes it slower than Si there, though it really etches far faster. In our oxidations by peroxides, ωB97M-V is on average 14 kJ/mol (about 12% of the barrier) above CCSD(T) at 100 highest saddles whose O–O is over 1.7 Å, by up to 49, but on average level with it at 292 shorter ones. So a barrier with a long O–O is probably too high, and its choice between two mechanisms with unlike O–O lengths is unreliable. The products' complex is the lowest oxidised form that was found, which may lie further steps beyond the last saddle. In our own tests, three new searches in place of the one, with an earlier and less thorough way of following them up, moved 102 barriers by 4 kJ/mol (6%) on average, 13 of them by over 10, and by at most 26. Converging and vibrating the structures again in a triple-zeta basis on every atom moved 21 smaller cases' barriers by 1.2 kJ/mol (1.4%) on average, and by at most 4. The forces leave out the grid's response. Adding it, on a finer grid, moved 34 structures' free energies by 0.3 kJ/mol on average (0.4% of a typical barrier), and by at most 3.", "separate_reactants": {"about": "The zero of every level is the cluster alone at 1 mol/L, and the etchant together with its waters at 1 mol/L, each in the continuum. That leaves out the coming together of C₂H₄O₃ and HF from a dilute bath, whose free energy is +7 kJ/mol by ωB97M-V at 1 mol/L, from three waters round each.", "cluster": {"centre": "Ge2", "centre's_charge": 0.71, "centre's_neighbours": [{"atoms": "Ge2–Ge3", "group": "GeH₃, which leaves", "length_ang": 2.438, "bond_order": 0.96, "charge": 0.25}, {"atoms": "Ge2–O1", "group": "OH", "length_ang": 1.837, "bond_order": 0.73, "charge": -0.9, "hydrogen_bonds_accepted": 0, "angle_from_the_leaving_atom": 110}, {"atoms": "Ge2–H5", "group": "H", "length_ang": 1.545, "bond_order": 0.93, "charge": -0.11, "angle_from_the_leaving_atom": 113}, {"atoms": "Ge2–H6", "group": "H", "length_ang": 1.539, "bond_order": 0.95, "charge": -0.1, "angle_from_the_leaving_atom": 114}], "highest_filled_eV": -9.608, "lowest_empty_eV": 1.107}, "etchant_with_its_waters": {"molecules": "C₂H₄O₃ + HF + 3 H₂O", "highest_filled_eV": -11.069}}, "mechanism": "oxidation in several steps", "lowest_path_found": [{"point": "the reactants' complex", "molecules": "C₂H₄O₃ + Ge₂H₇O⁺ + F⁻ + 3 H₂O", "free_energy_at_25_C_kJ_per_mol": {"ωB97M-V": 19.6, "PBE0-D3(BJ)": 14.1, "r²SCAN-D4": 15.1, "LC-ωPBE-D3(BJ)": 17.3, "ωB97M-V in C-PCM": 33.1}, "energy_without_thermal_terms_by_ωB97M-V_kJ_per_mol": -40.8, "centre": "Ge2", "centre's_charge": 0.69, "centre's_neighbours": [{"atoms": "Ge2–Ge3", "group": "GeH₃, which leaves", "length_ang": 2.436, "bond_order": 0.97, "charge": 0.28}, {"atoms": "Ge2–O1", "group": "OH₂", "length_ang": 1.898, "bond_order": 0.61, "charge": -0.71, "hydrogen_bonds_accepted": 0, "angle_from_the_leaving_atom": 108}, {"atoms": "Ge2–H14", "group": "H", "length_ang": 1.535, "bond_order": 0.96, "charge": -0.07, "angle_from_the_leaving_atom": 117}, {"atoms": "Ge2–H15", "group": "H", "length_ang": 1.535, "bond_order": 0.96, "charge": -0.07, "angle_from_the_leaving_atom": 116}]}, {"point": "saddle 1", "what": "Between the two ends of its descents, Ge2–O4 forms, H23 moves from O12 to F9 and H29 moves from O4 to O12.", "unstable_mode_per_cm": "570i", "that_mode_mostly_changes": ["O12–H29", "O4–H29"], "free_energy_at_25_C_kJ_per_mol": {"ωB97M-V": 45.4, "PBE0-D3(BJ)": 45.0, "r²SCAN-D4": 38.0, "LC-ωPBE-D3(BJ)": 42.6, "ωB97M-V in C-PCM": 57.8}, "energy_without_thermal_terms_by_ωB97M-V_kJ_per_mol": -4.3, "centre": "Ge2", "centre's_charge": 0.63, "centre's_neighbours": [{"atoms": "Ge2–Ge3", "group": "GeH₃, which leaves", "length_ang": 2.439, "bond_order": 0.97, "charge": 0.28}, {"atoms": "Ge2–O1", "group": "OH₂", "length_ang": 2.125, "bond_order": 0.36, "charge": -0.7, "hydrogen_bonds_accepted": 0, "angle_from_the_leaving_atom": 95}, {"atoms": "Ge2–O4", "group": "OH(O)", "length_ang": 2.212, "bond_order": 0.3, "charge": -0.41, "hydrogen_bonds_accepted": 0, "angle_from_the_leaving_atom": 92}, {"atoms": "Ge2–H14", "group": "H", "length_ang": 1.528, "bond_order": 0.94, "charge": -0.08, "angle_from_the_leaving_atom": 125}, {"atoms": "Ge2–H15", "group": "H", "length_ang": 1.531, "bond_order": 0.95, "charge": -0.07, "angle_from_the_leaving_atom": 119}], "other_changing_bonds": [{"atoms": "O4–H29", "length_ang": 1.191, "bond_order": 0.44}, {"atoms": "F9–H23", "length_ang": 1.432, "bond_order": 0.2}, {"atoms": "O12–H23", "length_ang": 1.038, "bond_order": 0.64}, {"atoms": "O12–H29", "length_ang": 1.233, "bond_order": 0.4}]}, {"point": "intermediate 1", "what": "an adduct", "molecules": "Ge₂C₂H₁₀O₄ + HF + 3 H₂O", "free_energy_at_25_C_kJ_per_mol": {"ωB97M-V": 22.0, "PBE0-D3(BJ)": 22.5, "r²SCAN-D4": 22.2, "LC-ωPBE-D3(BJ)": 22.0, "ωB97M-V in C-PCM": 23.0}, "energy_without_thermal_terms_by_ωB97M-V_kJ_per_mol": -28.3, "centre": "Ge2", "centre's_charge": 0.65, "centre's_neighbours": [{"atoms": "Ge2–Ge3", "group": "GeH₃, which leaves", "length_ang": 2.436, "bond_order": 0.97, "charge": 0.27}, {"atoms": "Ge2–O1", "group": "OH₂", "length_ang": 2.35, "bond_order": 0.23, "charge": -0.74, "hydrogen_bonds_accepted": 0, "angle_from_the_leaving_atom": 90}, {"atoms": "Ge2–O4", "group": "O(O)", "length_ang": 1.993, "bond_order": 0.48, "charge": -0.48, "hydrogen_bonds_accepted": 1, "angle_from_the_leaving_atom": 98}, {"atoms": "Ge2–H14", "group": "H", "length_ang": 1.532, "bond_order": 0.94, "charge": -0.08, "angle_from_the_leaving_atom": 121}, {"atoms": "Ge2–H15", "group": "H", "length_ang": 1.533, "bond_order": 0.94, "charge": -0.08, "angle_from_the_leaving_atom": 119}], "imaginary_modes_counted_as_real_per_cm": ["11i"]}, {"point": "saddle 2", "what": "Between the two ends of its descents, Ge3–O4 forms, Ge2–Ge3 breaks, O4–O5 breaks, H19 moves from O1 to O11 and H26 moves from O11 to O10.", "unstable_mode_per_cm": "499i", "that_mode_mostly_changes": ["O4–O5", "Ge3–O4"], "free_energy_at_25_C_kJ_per_mol": {"ωB97M-V": 110.2, "PBE0-D3(BJ)": 95.6, "r²SCAN-D4": 65.5, "LC-ωPBE-D3(BJ)": 135.3, "ωB97M-V in C-PCM": 109.6}, "energy_without_thermal_terms_by_ωB97M-V_kJ_per_mol": 57.0, "centre": "Ge2", "centre's_charge": 0.79, "centre's_neighbours": [{"atoms": "Ge2–Ge3", "group": "GeH₃(O), which leaves", "length_ang": 2.57, "bond_order": 0.68, "charge": 0.34}, {"atoms": "Ge2–O1", "group": "OH₂", "length_ang": 2.178, "bond_order": 0.31, "charge": -0.71, "hydrogen_bonds_accepted": 0, "angle_from_the_leaving_atom": 90}, {"atoms": "Ge2–O4", "group": "O(Ge)(O)", "length_ang": 1.879, "bond_order": 0.64, "charge": -0.53, "hydrogen_bonds_accepted": 0, "angle_from_the_leaving_atom": 64}, {"atoms": "Ge2–H14", "group": "H", "length_ang": 1.533, "bond_order": 0.93, "charge": -0.08, "angle_from_the_leaving_atom": 116}, {"atoms": "Ge2–H15", "group": "H", "length_ang": 1.529, "bond_order": 0.93, "charge": -0.09, "angle_from_the_leaving_atom": 127}], "other_changing_bonds": [{"atoms": "Ge3–O4", "length_ang": 2.443, "bond_order": 0.24}, {"atoms": "O4–O5", "length_ang": 1.728, "bond_order": 0.6}]}, {"point": "the products' complex", "molecules": "Ge₂H₆O₂ + C₂H₄O₂ + HF + 3 H₂O", "free_energy_at_25_C_kJ_per_mol": {"ωB97M-V": -368.6, "PBE0-D3(BJ)": -359.3, "r²SCAN-D4": -361.3, "LC-ωPBE-D3(BJ)": -373.3, "ωB97M-V in C-PCM": -361.8}, "energy_without_thermal_terms_by_ωB97M-V_kJ_per_mol": -427.3, "centre": "Ge2", "centre's_charge": 1.16, "centre's_neighbours": [{"atoms": "Ge2–Ge3", "group": "GeH₃(O), which leaves", "length_ang": 3.262, "bond_order": 0, "charge": 0.81}, {"atoms": "Ge2–O1", "group": "OH", "length_ang": 1.813, "bond_order": 0.74, "charge": -0.84, "hydrogen_bonds_accepted": 1}, {"atoms": "Ge2–O4", "group": "O(Ge)", "length_ang": 1.803, "bond_order": 0.74, "charge": -0.91, "hydrogen_bonds_accepted": 1}, {"atoms": "Ge2–H14", "group": "H", "length_ang": 1.528, "bond_order": 0.92, "charge": -0.09}, {"atoms": "Ge2–H15", "group": "H", "length_ang": 1.528, "bond_order": 0.92, "charge": -0.1}]}], "barrier": {"at_25_C_kJ_per_mol": {"ωB97M-V": 110.2, "PBE0-D3(BJ)": 95.6, "r²SCAN-D4": 65.5, "LC-ωPBE-D3(BJ)": 135.3, "ωB97M-V in C-PCM": 109.6}, "range_over_the_methods_kJ_per_mol": 69.8, "that_range_as_percent_of_ωB97M-V's_barrier": 63, "by_ωB97M-V_it_runs": "from the separate reactants to saddle 2", "its_parts_by_ωB97M-V_kJ_per_mol": {"energy_in_a_vacuum": 43.7, "the_continuum": 13.2, "zero_point_energy": 3.0, "thermal_enthalpy": 2.6, "minus_T_times_entropy": 47.6}, "the_same_rise_by_the_structures'_B3LYP-D4_kJ_per_mol": 83.2}, "rates": [{"celsius": 25, "barrier_by_ωB97M-V_kJ_per_mol": 110.2, "log10_of_the_rate_per_second_with_1_mol_per_L_of_etchant_with_its_parts_together": {"ωB97M-V": -6.5, "PBE0-D3(BJ)": -4.0, "r²SCAN-D4": 1.3, "LC-ωPBE-D3(BJ)": -10.9, "ωB97M-V in C-PCM": -6.4}}, {"celsius": 80, "barrier_by_ωB97M-V_kJ_per_mol": 119.6, "log10_of_the_rate_per_second_with_1_mol_per_L_of_etchant_with_its_parts_together": {"ωB97M-V": -4.8, "PBE0-D3(BJ)": -2.7, "r²SCAN-D4": 1.8, "LC-ωPBE-D3(BJ)": -8.5, "ωB97M-V in C-PCM": -4.7}}], "other_minima": [{"point": "intermediate 2", "what": "an adduct", "molecules": "C₂H₄O₃ + Ge₂H₉O₂⁺ + F⁻ + 2 H₂O", "free_energy_at_25_C_kJ_per_mol": {"ωB97M-V": 25.6, "PBE0-D3(BJ)": 27.2, "r²SCAN-D4": 28.2, "LC-ωPBE-D3(BJ)": 23.6, "ωB97M-V in C-PCM": 32.7}, "energy_without_thermal_terms_by_ωB97M-V_kJ_per_mol": -31.5, "centre": "Ge2", "centre's_charge": 0.65, "centre's_neighbours": [{"atoms": "Ge2–Ge3", "group": "GeH₃, which leaves", "length_ang": 2.431, "bond_order": 0.98, "charge": 0.29}, {"atoms": "Ge2–O1", "group": "OH₂", "length_ang": 2.117, "bond_order": 0.37, "charge": -0.72, "hydrogen_bonds_accepted": 0, "angle_from_the_leaving_atom": 94}, {"atoms": "Ge2–O11", "group": "OH₂", "length_ang": 2.19, "bond_order": 0.32, "charge": -0.73, "hydrogen_bonds_accepted": 0, "angle_from_the_leaving_atom": 91}, {"atoms": "Ge2–H14", "group": "H", "length_ang": 1.53, "bond_order": 0.95, "charge": -0.08, "angle_from_the_leaving_atom": 120}, {"atoms": "Ge2–H15", "group": "H", "length_ang": 1.527, "bond_order": 0.94, "charge": -0.09, "angle_from_the_leaving_atom": 123}]}], "net_reaction": {"about": "That bond's reaction with the neutral reagent, between separate molecules in the continuum with no explicit water, each at 1 mol/L but for water, which is pure. The path's own products may differ from these, as by taking up water. Against eight measured equilibria, ωB97M-V's net reactions are 28 kJ/mol (109%) too favourable for the four in which HF replaces a borate's OH, and 6 (47%) off on average for the rest.", "smiles": "CC(=O)OO + [OH][GeH2][GeH3] >> CC(=O)O + [OH][GeH2][O][GeH3]", "free_energy_at_25_C_kJ_per_mol": {"ωB97M-V": -374.1, "PBE0-D3(BJ)": -355.2, "r²SCAN-D4": -358.2, "LC-ωPBE-D3(BJ)": -373.4, "CCSD(T)": -378.7, "ωB97M-V in C-PCM": -368.9}, "energy_without_thermal_terms_by_ωB97M-V_kJ_per_mol": -379.8}, "other_saddles_or_held_points": {"about": "These are the structures' own B3LYP-D4 energies, with no thermal terms, above the reactants' complex. None is on the paths above.", "list": [{"between": ["the reactants' complex", "intermediate 2"], "is_a_saddle": false, "energy_kJ_per_mol": 34.8, "changing_bonds_ang": ["Ge–O 3.46"]}, {"between": ["the reactants' complex", "the products' complex"], "is_a_saddle": true, "energy_kJ_per_mol": 92.9, "changing_bonds_ang": ["Ge–Ge 2.54", "Ge–O 2.12", "Ge–O 2.48", "O–O 1.65", "O–H 1.54"]}]}, "starts_in_the_search": 6663, "series": ["Ge–GeH₃, with H or OH on the centre, in which what changes is the number of OH groups on the centre", "MH₂(OH)–M′H₃, in which what changes is the elements M and M′", "GeH₂(OH)–GeH₃ with each etchant"], "structures_ang": {"the separate cluster": ["O 1.021 1.671 0.957", "Ge -0.526 0.808 0.470", "Ge 0.019 -1.160 -0.861", "H 1.632 1.067 1.407", "H -1.287 0.465 1.771", "H -1.271 1.908 -0.305", "H 0.928 -2.103 -0.048", "H -1.270 -1.915 -1.242", "H 0.755 -0.741 -2.148"], "the reactants' complex": ["O 1.311 1.357 -1.120", "Ge 0.558 2.325 -2.568", "Ge -1.767 1.637 -2.801", "O 2.662 -2.112 0.569", "O 1.563 -2.438 1.425", "C 1.214 -1.435 2.263", "C 0.044 -1.835 3.108", "O 1.780 -0.361 2.288", "F 1.395 -1.065 -1.342", "O -1.022 -1.770 -0.477", "O 0.246 1.761 1.156", "O -2.055 0.378 0.844", "H 1.351 0.314 -1.236", "H 0.807 3.768 -2.109", "H 1.502 1.909 -3.705", "H -2.298 2.179 -4.140", "H -1.839 0.102 -2.789", "H -2.595 2.216 -1.642", "H 2.186 -1.694 -0.230", "H -0.236 -2.885 2.958", "H 0.294 -1.651 4.163", "H -0.801 -1.183 2.837", "H 0.879 1.547 -0.197", "H -0.128 -1.521 -0.821", "H -0.844 -2.457 0.184", "H 0.771 1.180 1.740", "H -0.633 1.298 1.078", "H -2.632 0.845 0.221", "H -1.715 -0.408 0.343"], "saddle 1": ["O -1.485 0.417 -2.896", "Ge -1.135 -0.477 -1.001", "Ge 1.261 -0.020 -1.008", "O -1.093 -1.067 1.131", "O 0.075 -1.809 1.502", "C -0.121 -3.149 1.463", "C 1.147 -3.865 1.821", "O -1.175 -3.661 1.157", "F -0.479 2.734 0.329", "O -1.111 2.897 -2.187", "O 2.024 3.543 0.367", "O -0.783 1.104 2.159", "H -0.854 0.162 -3.590", "H -2.210 0.468 -0.462", "H -1.629 -1.853 -1.453", "H 1.999 -1.310 -1.415", "H 1.547 1.076 -2.048", "H 1.743 0.429 0.378", "H -1.357 1.411 -2.734", "H 1.905 -3.187 2.230", "H 1.536 -4.340 0.907", "H 0.910 -4.659 2.544", "H -0.648 1.787 1.390", "H -1.909 3.445 -2.246", "H -0.895 2.842 -1.212", "H 1.083 3.230 0.348", "H 2.541 2.753 0.152", "H 0.026 1.125 2.697", "H -0.913 -0.023 1.677"], "intermediate 1": ["O -0.765 0.205 -3.085", "Ge -0.570 -0.569 -0.874", "Ge 1.617 0.485 -0.685", "O -0.738 -1.232 0.998", "O 0.393 -2.066 1.295", "C 0.065 -3.364 1.481", "C 1.286 -4.170 1.815", "O -1.067 -3.790 1.390", "F -1.711 2.627 1.654", "O -0.990 2.867 -2.941", "O -0.319 3.721 -0.437", "O -0.546 0.800 2.695", "H 0.022 0.010 -3.617", "H -1.859 0.240 -0.699", "H -0.680 -1.945 -1.542", "H 2.718 -0.583 -0.835", "H 1.802 1.549 -1.780", "H 1.748 1.146 0.700", "H -0.838 1.201 -3.068", "H 1.148 -4.604 2.817", "H 2.200 -3.565 1.795", "H 1.363 -4.996 1.093", "H -1.206 1.846 2.098", "H -1.897 3.167 -3.107", "H -0.781 3.167 -2.019", "H -0.804 3.309 0.309", "H 0.614 3.512 -0.273", "H 0.399 1.020 2.740", "H -0.603 0.011 2.080"], "saddle 2": ["O -1.023 -1.655 -3.056", "Ge -1.258 0.130 -1.831", "Ge -2.922 -1.115 -0.319", "O -1.732 1.017 -0.244", "O -1.094 2.575 0.147", "C 0.015 2.497 0.797", "C 0.635 3.827 1.145", "O 0.559 1.420 1.123", "F 2.666 1.328 2.315", "O 0.688 -1.504 0.846", "O 0.307 -3.107 -1.315", "O 3.267 -1.343 1.885", "H -1.863 -2.083 -3.294", "H -1.876 0.911 -2.997", "H 0.268 0.105 -1.747", "H -2.340 -1.540 1.035", "H -4.255 -0.370 -0.150", "H -3.175 -2.380 -1.177", "H -0.538 -2.305 -2.453", "H 1.630 3.877 0.677", "H 0.769 3.874 2.236", "H 0.019 4.667 0.804", "H 0.459 -0.557 0.799", "H 1.784 1.411 1.823", "H 1.615 -1.515 1.179", "H 0.436 -2.504 -0.534", "H -0.203 -3.857 -0.974", "H 3.201 -0.383 2.067", "H 3.961 -1.422 1.212"], "the products' complex": ["O -0.921 0.118 -2.249", "Ge -1.443 -1.542 -1.741", "Ge -1.999 -1.165 1.450", "O -1.025 -1.714 0.004", "O 0.734 1.489 0.214", "C -0.328 2.090 0.373", "C -0.604 3.010 1.525", "O -1.337 1.959 -0.467", "F 2.740 -1.878 -1.506", "O 1.554 -2.108 0.528", "O 1.675 0.105 -2.988", "O 2.167 0.046 2.034", "H 0.040 0.136 -2.518", "H -0.600 -2.576 -2.486", "H -2.964 -1.560 -1.892", "H -3.284 -0.521 0.909", "H -2.275 -2.437 2.267", "H -1.106 -0.172 2.204", "H -1.135 1.259 -1.181", "H -1.405 2.575 2.143", "H -0.967 3.980 1.151", "H 0.298 3.149 2.132", "H 1.800 -1.352 1.130", "H 2.200 -1.979 -0.577", "H 0.581 -1.981 0.332", "H 2.111 0.931 -2.728", "H 2.109 -0.594 -2.446", "H 1.663 0.696 1.490", "H 1.719 0.035 2.894"], "intermediate 2": ["O -0.043 -1.667 -1.443", "Ge -1.307 -1.089 0.154", "Ge 0.117 -2.046 1.876", "O 0.420 2.285 2.436", "O 0.348 2.592 1.040", "C 1.158 1.832 0.283", "C 1.046 2.200 -1.165", "O 1.879 0.963 0.739", "F -1.847 1.521 2.920", "O -0.835 -0.424 -3.695", "O -2.748 -0.409 1.656", "O 2.524 -1.029 -1.066", "H 2.975 -1.752 -0.603", "H -2.431 -1.923 -0.466", "H -1.242 0.378 -0.265", "H 1.406 -2.627 1.272", "H -0.677 -3.171 2.568", "H 0.461 -0.966 2.913", "H -0.310 -1.216 -2.291", "H 0.354 3.035 -1.326", "H 2.048 2.459 -1.537", "H 0.695 1.314 -1.715", "H -0.555 1.957 2.628", "H -1.304 0.395 -3.470", "H -0.089 -0.134 -4.243", "H -2.382 0.377 2.210", "H -3.013 -1.095 2.289", "H 0.925 -1.446 -1.305", "H 2.429 -0.315 -0.394"]}, "run_times": ["search by a learned potential (OrbMol-v2) plus a model of solvation (29 atoms): 667 s on 32 vCPUs (AMD EPYC).", "convergence of saddles, with the descents to their ends, by B3LYP-D4 in C-PCM water, in PySCF, 8 runs (29 atoms): 88 to 1,705 s each on 16 vCPUs (AMD EPYC, Intel Xeon).", "relaxation of the lowest candidates by B3LYP-D4 in C-PCM water, in PySCF, 4 runs (29 atoms): 508 to 748 s each on 16 vCPUs (AMD EPYC, Intel Xeon).", "vibrations by B3LYP-D4 in C-PCM water, in PySCF, 6 runs (29 atoms): 667 to 893 s each on 32 vCPUs (AMD EPYC).", "def2-TZVPD single points in PySCF, in four functionals in SMD water, and in ωB97M-V also in C-PCM and a vacuum, 7 runs (29 atoms): 633 to 1,106 s each on 8 vCPUs (AMD EPYC, Intel Xeon).", "search by a learned potential (OrbMol-v2) plus a model of solvation, 4 runs (8 to 10 atoms): 22 to 279 s each on 4 vCPUs (AMD EPYC).", "relaxation of the lowest candidates by B3LYP-D4 in C-PCM water, in PySCF, 5 runs (8 to 20 atoms): 30 to 468 s each on 4 vCPUs (AMD EPYC).", "vibrations by B3LYP-D4 in C-PCM water, in PySCF, 4 runs (8 to 10 atoms): 50 to 152 s each on 4 vCPUs (AMD EPYC).", "search by a learned potential (OrbMol-v2) plus a model of solvation (20 atoms): 1,059 s on 16 vCPUs (AMD EPYC).", "vibrations by B3LYP-D4 in C-PCM water, in PySCF (20 atoms): 291 s on 16 vCPUs (AMD EPYC).", "def2-TZVPD single points in PySCF, in four functionals in SMD water, and in ωB97M-V also in C-PCM and a vacuum, 5 runs (8 to 20 atoms): 44 to 372 s each on 4 vCPUs (AMD EPYC)."]}